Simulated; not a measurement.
{"title": "First ligand exchange, on hydroxylated monoclinic HfO₂(-111), with 2.3 terminal OH and 2.3 bridging OH per nm²: Cu(dmap)₂ binds at O–H and loses dmap as Hdmap", "sort": "first ligand exchange", "process": "Steps of this sort occur in a precursor's half-cycle of atomic layer deposition. These molecules and this surface are one of many combinations that were calculated for comparison, and need not be a working process.", "equation": "O–H* + Cu(dmap)₂ → O–Cu(dmap)* + Hdmap", "notation": "A star marks what is bound to the surface. dmap is 1-dimethylamino-2-propoxo.", "surface": "hydroxylated monoclinic HfO₂(-111), with 2.3 terminal OH and 2.3 bridging OH per nm²", "molecules": ["Cu(dmap)₂, bis(1-dimethylamino-2-propoxo)copper", "Hdmap, 1-dimethylamino-2-propanol"], "series": [{"series": "on several surfaces: Cu(dmap)₂ binds at X–H and loses dmap as Hdmap", "what_changes": "the surface", "here": "hydroxylated monoclinic HfO₂(-111), with 2.3 terminal OH and 2.3 bridging OH per nm²"}, {"series": "on hydroxylated monoclinic HfO₂(-111), with 2.3 terminal OH and 2.3 bridging OH per nm²: CuL₂ binds at O–H and loses L as HL", "what_changes": "the ligand L", "here": "dmap"}], "method": {"slab": "The slab was cut from the bulk crystal, with 3 trilayers, of which the lowest is held. Water was split on it, at places that were sought with the learned potential PET-MAD and ranked in r²SCAN+rVV10. Its back has the same ending, which is held too. The cell has r²SCAN+rVV10's own lattice constants. A terminal OH can lean over to bridge two Hf at almost no change of energy, so an adsorbate can move it. On the like face of ZrO₂ every OH is bridging. For this record DFT relaxed all but the 45 held atoms of the slab's 126 (Hf₃₆H₁₂O₇₈), in a periodic cell of 11.87 by 12.09 Å at 114° (1.31 nm²) that is 27.5 Å high.", "dft": "Plane-wave PAW DFT in our DFT code, with a cutoff of 540 eV (around which the plane waves fade out), the Γ point alone, Gaussian smearing of 0.01 eV and a dipole correction. Each gas is one molecule in a box, at the same cutoff. Structures were converged on r²SCAN+rVV10's own forces, to 0.03 eV/Å unless a doubt says otherwise, by our optimiser, in which a learned potential only chooses the next point. Each energy is then a single point with a search for lower electronic states, magnetic ones included. The values in HSE06-D3(BJ), rev-vdW-DF2, RPBE and ωB97M-V are such single points on r²SCAN+rVV10's structures, and not those methods' own minima or saddles. RPBE has no dispersion term, so can put a state that dispersion binds, as it does a large adsorbed molecule, far too high. The values on a finer k-mesh are single points on the same structures. VASP 6.6.1 repeated r²SCAN+rVV10's single points, with its own PAW datasets and a cutoff of 600 eV.", "search": "Paths were searched with the potential PET-MAD (PET-MAD-S 1.6, learned from r²SCAN without spin), with D3(BJ) added. From 26 choices of reacting atoms it relaxed 264 poses with the bonds half made, tried to climb from 34 of them to saddles, and drove the bonds from 20 other starts, and found 36 paths, repeats included. The choices were of these sorts: at an OH bonded to one Hf, with that group's own hydrogen; at an OH bonded to two Hf, with that group's own hydrogen; at an OH bonded to two Hf, with the proton of a neighbour, an OH bonded to one Hf; at an OH bonded to one Hf, with the proton of a neighbour, an OH bonded to two Hf; at an O atom bonded to three Hf, with the proton of a neighbour, an OH bonded to two Hf; at an O atom bonded to three Hf, with the proton of a neighbour, an OH bonded to one Hf; at an OH bonded to one Hf, with that group's own hydrogen, from a start that also touches an O atom bonded to three Hf; at an OH bonded to two Hf, with that group's own hydrogen, from a start that also touches an OH bonded to one Hf; and 2 more. A second learned potential made 179 further searches for saddles and relaxed 200 poses of the adsorbed gas. 9 of the lowest paths were then tried in DFT. The record gives one that runs downhill from the gas if there is one, and otherwise the lowest, preferring those without side reactions. Each saddle has a negative curvature in DFT, and was followed down on both sides. A lower path, or another reaction altogether, may exist. Any barrier between the gas and the path's start wasn't searched for in DFT.", "zero_point_terms": "They are harmonic, from the vibrations of 13 atoms at and around the reacting bonds, with all the others held. Each is for r²SCAN+rVV10's own states, and needn't suit a method whose value is between others. None is given for a value whose free molecule isn't wholly among those atoms."}, "known_errors": ["This sort of step missed our check against measurements. Against 4 measured apparent activation energies, of silanes with silica's OH and of water with Al–CH₃, with zero-point terms added, r²SCAN+rVV10 was off by 0.27 eV on average (31% of their mean size), and too low in 2. On the same structures the error was 0.26 eV (30%) in HSE06-D3(BJ), 0.28 eV (33%) in rev-vdW-DF2, 0.48 eV (56%) in RPBE. Of 5 differences over 0.3 eV between those cases, r²SCAN+rVV10 had the right sign in 3, and was off by 0.45 eV (55%) on average. One reference was measured in supercritical CO₂, and one is our slope through two measured rates. No barrier of a metal precursor, or on a nitride, was checked. As a rough test of energies, one molecule's ligand exchanges in r²SCAN+rVV10 released this share of a whole cycle's measured heat, which includes the film's condensation: 72% for Al₂O₃.", "In 97 random steps of this kind, searched with one potential, a second search with twice the tries found a path more than 0.1 eV lower, or one with no barrier, in 16, where barriers averaged 0.9 eV. Three slower ones hadn't ended, and neither search can find a mechanism that wasn't among its routes.", "On our structures, mostly of non-metals, VASP's single points repeated 133 of r²SCAN+rVV10's barriers to 0.008 eV on average (1% of their mean size), and 159 reaction energies to 0.012 eV (1%). A finer k-mesh moved such values by under 0.01 eV on average (under 1%), and by 0.17 eV at most.", "Energies are electronic ones, extrapolated to no smearing, with no zero-point, thermal or entropy terms and no spin–orbit coupling. They hold for this slab and coverage, and the slab's size wasn't varied for this case."], "doubts": ["Some of these results are doubtful; see the notes after them."], "reacting_bonds": {"site_and_mechanism": "at an OH bonded to two Hf, with that group's own hydrogen", "bonds_to_form": ["H118–O128", "Cu127–O115"], "bonds_to_break": ["O115–H118"], "bonds_free_to_break_or_stay": ["Cu127–O128", "Cu127–N132"]}, "outcome": "One saddle was found on the path. The path's largest rise is from the path's end to the products apart.", "values": [{"quantity": "barrier", "definition": "The energy of the saddle less that of the path's start.", "eV": {"r²SCAN+rVV10": 0.22, "HSE06-D3(BJ)": 0.21, "rev-vdW-DF2": 0.23, "RPBE": 0.33, "ωB97M-V": 0.26, "r²SCAN+rVV10 on a finer k-mesh": 0.22, "r²SCAN+rVV10 in VASP": 0.22}, "agreement": "The slab's 4 methods with dispersion span 0.05 eV, or 23% of r²SCAN+rVV10's value.", "zero_point_term_to_add_eV": {"r²SCAN+rVV10": -0.1}}, {"quantity": "saddle's energy from the gas", "definition": "The energy of the saddle less that of the reactants apart. It's negative where the saddle lies below the gas's level.", "eV": {"r²SCAN+rVV10": -1.98, "HSE06-D3(BJ)": -2.12, "rev-vdW-DF2": -1.5, "RPBE": 0.9, "ωB97M-V": -2.16, "r²SCAN+rVV10 on a finer k-mesh": -1.98, "r²SCAN+rVV10 in VASP": -2.03}, "agreement": "The slab's 4 methods with dispersion agree on the sign, and span 0.66 eV, or 33% of r²SCAN+rVV10's value. RPBE, without dispersion, has the opposite sign to r²SCAN+rVV10."}, {"quantity": "reverse barrier", "definition": "The energy of the saddle less that of the path's end.", "eV": {"r²SCAN+rVV10": 0.6, "HSE06-D3(BJ)": 0.67, "rev-vdW-DF2": 0.58, "RPBE": 0.68, "ωB97M-V": 0.69, "r²SCAN+rVV10 on a finer k-mesh": 0.6, "r²SCAN+rVV10 in VASP": 0.59}, "agreement": "The slab's 4 methods with dispersion span 0.11 eV, or 18% of r²SCAN+rVV10's value.", "zero_point_term_to_add_eV": {"r²SCAN+rVV10": -0.14}}, {"quantity": "largest rise", "definition": "Each method's own largest rise from one state to a later one, between the reactants and the products, among the states that it calculated. In r²SCAN+rVV10 it's from the path's end to the products apart.", "eV": {"r²SCAN+rVV10": 2.15, "HSE06-D3(BJ)": 2.2, "rev-vdW-DF2": 1.76, "RPBE": 0.9, "ωB97M-V": 2.32, "r²SCAN+rVV10 on a finer k-mesh": 2.15, "r²SCAN+rVV10 in VASP": 2.16}, "agreement": "The slab's 4 methods with dispersion span 0.56 eV, or 26% of r²SCAN+rVV10's value."}, {"quantity": "adsorption energy", "definition": "The energy of the path's start less that of the reactants apart. It's negative where the gas binds, before it reacts. Only places near the reacting sites were searched.", "eV": {"r²SCAN+rVV10": -2.2, "HSE06-D3(BJ)": -2.33, "rev-vdW-DF2": -1.74, "RPBE": 0.57, "ωB97M-V": -2.42, "r²SCAN+rVV10 on a finer k-mesh": -2.2, "r²SCAN+rVV10 in VASP": -2.25}, "agreement": "The slab's 4 methods with dispersion agree on the sign, and span 0.68 eV, or 31% of r²SCAN+rVV10's value. RPBE, without dispersion, has the opposite sign to r²SCAN+rVV10."}, {"quantity": "reaction energy", "definition": "The energy of the products apart less that of the reactants apart. It's negative where the step releases energy. The surface after was relaxed from this path's end, and may not be in its lowest form.", "eV": {"r²SCAN+rVV10": -0.43, "HSE06-D3(BJ)": -0.59, "rev-vdW-DF2": -0.32, "RPBE": 0.36, "ωB97M-V": -0.52, "r²SCAN+rVV10 on a finer k-mesh": -0.43, "r²SCAN+rVV10 in VASP": -0.46}, "agreement": "The slab's 4 methods with dispersion agree on the sign, and span 0.27 eV, or 63% of r²SCAN+rVV10's value. RPBE, without dispersion, has the opposite sign to r²SCAN+rVV10."}, {"quantity": "reaction energy to the lowest product found", "definition": "The same equation's energy, to the lowest product of a separate search over sites and conformers, which a learned potential proposed and DFT relaxed. No path to that product was calculated. This case's series take this value. Its route or site, before it relaxed: at an OH bonded to two Hf, with the proton of a neighbour, an OH bonded to one Hf. In it O115 is bonded to Cu127, Hf92 and Hf108; H118 is bonded to O121; O121 is bonded to H118, Cu127 and Hf97; Cu127 is bonded to O115, O121, O147 and N151.", "eV": {"r²SCAN+rVV10": -1.39, "HSE06-D3(BJ)": -1.63, "rev-vdW-DF2": -1.09, "RPBE": -0.22, "ωB97M-V": -1.54, "r²SCAN+rVV10 on a finer k-mesh": -1.39, "r²SCAN+rVV10 in VASP": -1.42}, "agreement": "The slab's 4 methods with dispersion agree on the sign, and span 0.54 eV, or 39% of r²SCAN+rVV10's value. RPBE, without dispersion, has the same sign as r²SCAN+rVV10."}, {"quantity": "reaction energy before anything leaves", "definition": "The energy of the path's end less that of the reactants apart.", "eV": {"r²SCAN+rVV10": -2.58, "HSE06-D3(BJ)": -2.79, "rev-vdW-DF2": -2.08, "RPBE": 0.22, "ωB97M-V": -2.85, "r²SCAN+rVV10 on a finer k-mesh": -2.58, "r²SCAN+rVV10 in VASP": -2.61}, "agreement": "The slab's 4 methods with dispersion agree on the sign, and span 0.77 eV, or 30% of r²SCAN+rVV10's value. RPBE, without dispersion, has the opposite sign to r²SCAN+rVV10."}, {"quantity": "desorption energy of what leaves", "definition": "The energy of the products apart less that of the path's end. It includes the surface's relaxation afterwards, and no barrier to it was searched for.", "eV": {"r²SCAN+rVV10": 2.15, "HSE06-D3(BJ)": 2.2, "rev-vdW-DF2": 1.76, "RPBE": 0.14, "ωB97M-V": 2.32, "r²SCAN+rVV10 on a finer k-mesh": 2.15, "r²SCAN+rVV10 in VASP": 2.16}, "agreement": "The slab's 4 methods with dispersion agree on the sign, and span 0.56 eV, or 26% of r²SCAN+rVV10's value. RPBE, without dispersion, has the same sign as r²SCAN+rVV10."}], "rate_constants": {"about": "log₁₀ of rates in s⁻¹ over one saddle at one site, by harmonic transition-state theory. Each takes its method's energies, and r²SCAN+rVV10's quantum vibrations of the atoms that the zero-point terms cover, with those under 50 cm⁻¹ raised to that. The spread is that of the methods with dispersion. It isn't the whole error, since tunnelling, other paths, anharmonic motion and the other atoms' entropy are left out. None is given where a barrier is too low for the theory, or from a molecule that the method binds by under 3kT. They haven't been checked against measurements, and aren't rates of growth or etching.", "tables": [{"of": "From the path's start over the saddle. The molecule can desorb instead, so this doesn't rank gases by how readily they react. The products lie above this saddle, so the whole step can be far slower.", "rates": [{"celsius": 100, "log10_per_second": {"r²SCAN+rVV10": 11.0, "HSE06-D3(BJ)": 11.2, "rev-vdW-DF2": 10.9, "RPBE": null, "ωB97M-V": 10.5}, "spread_in_decades": 0.7}, {"celsius": 200, "log10_per_second": {"r²SCAN+rVV10": 11.4, "HSE06-D3(BJ)": 11.5, "rev-vdW-DF2": 11.3, "RPBE": null, "ωB97M-V": 11.0}, "spread_in_decades": 0.5}, {"celsius": 300, "log10_per_second": {"r²SCAN+rVV10": 11.6, "HSE06-D3(BJ)": 11.7, "rev-vdW-DF2": 11.5, "RPBE": null, "ωB97M-V": 11.3}, "spread_in_decades": 0.4}, {"celsius": 400, "log10_per_second": {"r²SCAN+rVV10": 11.8, "HSE06-D3(BJ)": 11.9, "rev-vdW-DF2": 11.7, "RPBE": null, "ωB97M-V": 11.5}, "spread_in_decades": 0.4}]}, {"of": "Backwards from the path's end over the saddle. The molecule can desorb instead, so this doesn't rank gases by how readily they react.", "rates": [{"celsius": 100, "log10_per_second": {"r²SCAN+rVV10": 6.7, "HSE06-D3(BJ)": 5.7, "rev-vdW-DF2": 7.0, "RPBE": 5.6, "ωB97M-V": 5.4}, "spread_in_decades": 1.6}, {"celsius": 200, "log10_per_second": {"r²SCAN+rVV10": 8.1, "HSE06-D3(BJ)": 7.3, "rev-vdW-DF2": 8.3, "RPBE": 7.2, "ωB97M-V": 7.1}, "spread_in_decades": 1.2}, {"celsius": 300, "log10_per_second": {"r²SCAN+rVV10": 9.0, "HSE06-D3(BJ)": 8.4, "rev-vdW-DF2": 9.2, "RPBE": null, "ωB97M-V": 8.2}, "spread_in_decades": 1.0}, {"celsius": 400, "log10_per_second": {"r²SCAN+rVV10": 9.6, "HSE06-D3(BJ)": 9.1, "rev-vdW-DF2": 9.8, "RPBE": null, "ωB97M-V": 8.9}, "spread_in_decades": 0.9}]}]}, "notes": ["In the potential, 1 of the 36 paths that were found reached the product with no saddle."], "states": {"about": "All of these are r²SCAN+rVV10's, unless a key names another method. An atom's number is its place in the cell, and a bonded neighbour is any atom within about 1.3 times the sum of the covalent radii, which at a saddle can be a mere contact. Energies count from the surface before the step, with any arriving gas far away. An imaginary wavenumber is from DFT's curvature along a direction that the optimiser's model gave, so its size is a lower limit. Stiff vibrations are the harmonic ones above 1300 cm⁻¹, of the atoms around the reacting bonds alone. Atoms' moments are Hirshfeld's. A slab's gap and edges are those of the whole thin slab at its k-points, surface states and underside included, so they aren't the material's own. Where a molecule has no bound empty level, its LUMO is a state of its box. The dipole is the whole cell's, and is positive where its positive end is on top.", "in_order": [{"state": "the surface before the step", "is": "a minimum", "lengths_Å": {"O115–H118": 0.99}, "stiff_vibrations_per_cm": [3171], "bonded_neighbours_Å": {"O115": "H118 0.99, Hf108 2.12, Hf92 2.17", "H118": "O115 0.99"}, "bader_charges_e": {"O115": -1.32, "H118": 0.63}, "gap_eV": {"r²SCAN+rVV10": 4.86, "HSE06-D3(BJ)": 5.98}, "band_edges_from_the_vacuum_eV": {"r²SCAN+rVV10": {"highest_filled": -7.01, "lowest_empty": -2.15}, "HSE06-D3(BJ)": {"highest_filled": -7.74, "lowest_empty": -1.76}}, "dipole_e_Å": 0.01}, {"state": "the arriving gas", "is": "a molecule of CuC₁₀H₂₄N₂O₂", "lengths_Å": {"Cu127–O128": 1.87, "Cu127–N132": 2.05}, "bonded_neighbours_Å": {"Cu127": "O128 1.87, O147 1.87, N151 2.05, N132 2.05", "O128": "C129 1.39, Cu127 1.87", "N132": "C134 1.46, C133 1.47, C131 1.48, Cu127 2.05"}, "bader_charges_e": {"Cu127": 1.05, "O128": -1.16, "N132": -1.04}, "moments_muB": {"molecule": 1.0, "Cu127": 0.59}, "homo_lumo_gap_eV": {"r²SCAN+rVV10": 1.77, "HSE06-D3(BJ)": 3.87}}, {"state": "the path's start", "is": "a minimum", "energy_eV": -2.2, "lengths_Å": {"H118–O128": 1.85, "Cu127–O115": 2.39, "O115–H118": 0.98, "Cu127–O128": 1.87, "Cu127–N132": 2.1}, "stiff_vibrations_per_cm": [3381], "bonded_neighbours_Å": {"O115": "H118 0.98, Hf92 2.12, Hf108 2.22", "H118": "O115 0.98", "Cu127": "O128 1.87, O147 1.95, N151 2.06, N132 2.10", "O128": "C129 1.40, Cu127 1.87", "N132": "C134 1.47, C133 1.47, C131 1.49, Cu127 2.10"}, "bader_charges_e": {"O115": -1.33, "H118": 0.62, "Cu127": 1.09, "O128": -1.12, "N132": -1.03, "sum over the atoms from the gas": 0.07}, "moments_muB": {"cell": 1.0, "Cu127": 0.6, "O128": 0.15}, "gap_eV": {"r²SCAN+rVV10": 1.73, "HSE06-D3(BJ)": 3.73}, "dipole_e_Å": 1.15, "other_bonds_since_the_reactants": "Hf107–O121 and Hf108–O147 formed"}, {"state": "the saddle", "is": "a saddle", "energy_eV": -1.98, "lengths_Å": {"H118–O128": 1.2, "Cu127–O115": 2.13, "O115–H118": 1.25, "Cu127–O128": 1.95, "Cu127–N132": 2.15}, "angles_deg": {"O115–H118–O128": 153, "Cu127–O128–H118": 71, "H118–O115–Cu127": 64, "O128–Cu127–O115": 71, "N132–Cu127–O115": 116}, "imaginary_wavenumber_per_cm": 880, "stiff_vibrations_per_cm": [1369, 1625], "bonded_neighbours_Å": {"O115": "H118 1.25, Hf92 2.09, Hf108 2.21, Cu127 2.13", "H118": "O128 1.20, O115 1.25", "Cu127": "O147 1.91, O128 1.95, O115 2.13, N151 2.07, N132 2.15", "O128": "H118 1.20, C129 1.43, Cu127 1.95", "N132": "C134 1.47, C133 1.47, C131 1.48, Cu127 2.15"}, "bader_charges_e": {"O115": -1.32, "H118": 0.62, "Cu127": 1.12, "O128": -1.13, "N132": -1.04}, "moments_muB": {"cell": 1.0, "Cu127": 0.63}, "gap_eV": {"r²SCAN+rVV10": 1.64, "HSE06-D3(BJ)": 3.76}, "dipole_e_Å": 1.36, "other_bonds_since_the_reactants": "Hf107–O121 and Hf108–O147 formed"}, {"state": "the path's end", "is": "a minimum", "energy_eV": -2.58, "lengths_Å": {"H118–O128": 1.01, "Cu127–O115": 1.86, "O115–H118": 2.52, "Cu127–O128": 2.04, "Cu127–N132": 2.35}, "stiff_vibrations_per_cm": [1488, 2897], "bonded_neighbours_Å": {"O115": "Cu127 1.86, Hf92 2.00, Hf108 2.11", "H118": "O128 1.01", "Cu127": "O115 1.86, O147 1.95, O128 2.04, N151 2.04", "O128": "H118 1.01, C129 1.45, Cu127 2.04", "N132": "C134 1.46, C131 1.47, C133 1.47"}, "bader_charges_e": {"O115": -1.26, "H118": 0.64, "Cu127": 1.16, "O128": -1.16, "N132": -1.04}, "moments_muB": {"cell": 1.0, "Cu127": 0.66, "O147": 0.11}, "gap_eV": {"r²SCAN+rVV10": 1.65, "HSE06-D3(BJ)": 3.96}, "dipole_e_Å": 1.37, "other_bonds_since_the_reactants": "Hf107–O121 and Hf108–O147 formed"}, {"state": "the surface after the step", "is": "a minimum", "lengths_Å": {"Cu127–O115": 1.76}, "bonded_neighbours_Å": {"O115": "Cu127 1.76, Hf92 2.04, Hf108 2.19", "Cu127": "O115 1.76, O147 1.91, N151 1.93"}, "bader_charges_e": {"O115": -1.24, "Cu127": 1.04}, "moments_muB": {"cell": 1.0, "Cu127": 0.61, "O147": 0.2}, "gap_eV": {"r²SCAN+rVV10": 1.27, "HSE06-D3(BJ)": 2.83}, "band_edges_from_the_vacuum_eV": {"r²SCAN+rVV10": {"highest_filled": -5.14, "lowest_empty": -3.87}, "HSE06-D3(BJ)": {"highest_filled": -5.82, "lowest_empty": -2.99}}, "dipole_e_Å": 1.36, "other_bonds_since_the_reactants": "Hf107–O121 and Hf108–O147 formed"}, {"state": "the leaving gas", "is": "a molecule of C₅H₁₃NO", "lengths_Å": {"H118–O128": 0.97}, "stiff_vibrations_per_cm": [1387, 3645], "bonded_neighbours_Å": {"H118": "O128 0.97", "O128": "H118 0.97, C129 1.42", "N132": "C133 1.45, C134 1.45, C131 1.46"}, "bader_charges_e": {"H118": 0.57, "O128": -1.14, "N132": -1.05}, "homo_lumo_gap_eV": {"r²SCAN+rVV10": 5.38, "HSE06-D3(BJ)": 5.8}}]}, "structures": {"about": "Positions in Å of the reacting groups and the atoms that hold them, with the vacuum along +z. The slab is periodic in its plane, so two bonded atoms may be printed a cell apart. The minima and saddles are r²SCAN+rVV10's.", "the path's start": "Hf92 7.75 5.35 14.46; Hf108 4.98 7.19 15.25; O115 6.80 6.25 16.12; H118 7.43 6.33 16.88; Cu127 5.87 6.17 18.32; O128 7.67 5.75 18.62; C129 7.83 4.36 18.51; C130 9.23 3.96 18.92; C131 6.76 3.72 19.37; N132 5.42 4.20 18.91; C133 4.90 3.29 17.89; C134 4.46 4.25 20.02; H135 7.67 4.03 17.46; H136 9.41 4.21 19.97; H137 9.40 2.89 18.78; H138 9.96 4.51 18.31; H139 6.90 4.06 20.40; H140 6.78 2.62 19.34; H141 4.68 2.30 18.32; H142 5.66 3.15 17.12; H143 3.97 3.69 17.47; H144 4.82 4.93 20.79; H145 3.50 4.61 19.65; H146 4.31 3.26 20.46; O147 4.41 7.08 17.40; C148 3.84 8.12 18.20; C149 2.36 7.88 18.44; C150 4.58 8.22 19.53; N151 6.02 7.94 19.36; C152 6.69 7.78 20.65; C153 6.70 8.98 18.57; H154 3.95 9.06 17.65; H155 1.80 7.86 17.51; H156 1.94 8.68 19.06; H157 2.21 6.92 18.95; H158 4.42 9.20 19.98; H159 4.20 7.46 20.22; H160 7.71 7.45 20.47; H161 6.69 8.73 21.21; H162 6.18 7.03 21.24; H163 7.75 8.70 18.45; H164 6.25 9.05 17.58; H165 6.64 9.95 19.07", "the saddle": "Hf92 7.73 5.38 14.50; Hf108 5.01 7.18 15.23; O115 6.80 6.26 16.14; H118 7.58 6.03 17.09; Cu127 5.94 6.24 18.09; O128 7.82 5.76 18.22; C129 7.94 4.34 18.34; C130 9.34 3.97 18.76; C131 6.89 3.87 19.34; N132 5.53 4.29 18.90; C133 4.99 3.31 17.94; C134 4.61 4.37 20.04; H135 7.71 3.89 17.36; H136 9.56 4.34 19.76; H137 9.48 2.88 18.74; H138 10.06 4.43 18.07; H139 7.10 4.36 20.30; H140 6.93 2.79 19.47; H141 4.82 2.34 18.43; H142 5.72 3.15 17.15; H143 4.04 3.68 17.55; H144 4.99 5.08 20.77; H145 3.64 4.70 19.69; H146 4.49 3.39 20.52; O147 4.37 7.07 17.38; C148 3.85 8.11 18.22; C149 2.38 7.91 18.48; C150 4.63 8.15 19.53; N151 6.06 7.90 19.31; C152 6.77 7.68 20.58; C153 6.72 8.98 18.57; H154 3.98 9.06 17.69; H155 1.81 7.92 17.55; H156 1.99 8.71 19.11; H157 2.20 6.95 18.98; H158 4.47 9.12 20.04; H159 4.26 7.36 20.19; H160 7.79 7.38 20.36; H161 6.78 8.59 21.18; H162 6.28 6.89 21.14; H163 7.77 8.73 18.41; H164 6.25 9.10 17.59; H165 6.66 9.93 19.12", "the path's end": "Hf92 7.71 5.39 14.50; Hf108 5.03 7.16 15.24; O115 6.72 6.19 16.04; H118 8.91 5.67 17.20; Cu127 6.63 6.47 17.88; O128 8.48 5.63 18.11; C129 8.39 4.21 18.38; C130 9.75 3.69 18.80; C131 7.34 4.00 19.44; N132 6.03 4.52 19.05; C133 5.38 3.65 18.06; C134 5.14 4.63 20.20; H135 8.07 3.71 17.46; H136 10.04 4.11 19.77; H137 9.73 2.60 18.89; H138 10.52 3.96 18.08; H139 7.65 4.52 20.35; H140 7.28 2.92 19.68; H141 5.16 2.66 18.49; H142 6.04 3.51 17.20; H143 4.46 4.13 17.73; H144 5.59 5.26 20.97; H145 4.20 5.08 19.89; H146 4.93 3.65 20.64; O147 4.87 7.21 17.46; C148 4.49 8.29 18.29; C149 3.01 8.23 18.60; C150 5.31 8.22 19.58; N151 6.73 7.92 19.30; C152 7.47 7.63 20.54; C153 7.39 9.04 18.60; H154 4.70 9.24 17.78; H155 2.42 8.33 17.69; H156 2.72 9.04 19.28; H157 2.75 7.27 19.07; H158 5.22 9.16 20.15; H159 4.93 7.40 20.21; H160 8.48 7.33 20.28; H161 7.50 8.52 21.18; H162 6.98 6.82 21.08; H163 8.43 8.79 18.40; H164 6.89 9.23 17.65; H165 7.36 9.95 19.22"}, "notes_on_the_results": {"doubts": ["This path's product lies 1.0 eV above the lowest that was found in r²SCAN+rVV10, so the rise to it is this path's alone, and the step's may be far lower."]}, "run_times": ["search for the step's paths with the learned potential PET-MAD and D3(BJ) (165 atoms): 6,563 s on 16 vCPUs (Intel Xeon).", "first guesses at the step's saddles with the learned potential PET-MAD and D3(BJ) (165 atoms): 1,111 s on 16 vCPUs (AMD EPYC).", "searches for saddles and their ends with a learned potential, and not DFT, 3 runs (165 atoms): 32 to 268 s each on one shared H100.", "relaxations with a learned potential, and not DFT, 2 runs (145 to 165 atoms): 50 to 51 s each on one shared H100.", "checks of the proposed structures with the learned potential PET-MAD and D3(BJ), 2 runs (165 atoms): 99 to 473 s each on 8 vCPUs (Intel Xeon).", "r²SCAN+rVV10 relaxation in our DFT code, with the learned potential PET-MAD choosing the steps, 10 runs (126 to 165 atoms): 44 to 713 s each on 16 vCPUs (AMD EPYC, Intel Xeon).", "r²SCAN+rVV10 single point in our DFT code, with a search for lower electronic states, 15 runs (126 to 165 atoms): 99 to 1,850 s each on 16 vCPUs (AMD EPYC, AMD EPYC 9755, Intel Xeon).", "r²SCAN+rVV10 relaxation of a molecule in our DFT code, with the learned potential PET-MAD choosing the steps (39 atoms): 295 s on 16 vCPUs (Intel Xeon).", "r²SCAN+rVV10 single point of a molecule in our DFT code, with a search for lower electronic states, 2 runs (39 atoms): 129 to 140 s each on 16 vCPUs (Intel Xeon).", "r²SCAN+rVV10 search for saddles and their ends in our DFT code, with the learned potential PET-MAD choosing the steps (165 atoms): 6,999 s on 16 vCPUs (Intel Xeon).", "search for the lowest product with the learned potential PET-MAD and D3(BJ) (165 atoms): 804 s on 16 vCPUs (AMD EPYC).", "r²SCAN+rVV10 relaxation of a molecule in our DFT code, with the learned potential PET-MAD choosing the steps, 2 runs (20 atoms): 42 to 44 s each on 8 vCPUs (AMD EPYC).", "r²SCAN+rVV10 single point of a molecule in our DFT code, with a search for lower electronic states, 3 runs (20 atoms): 47 to 54 s each on 8 vCPUs (AMD EPYC, AMD EPYC 9755).", "rev-vdW-DF2 single point in our DFT code, with a search for lower electronic states, 2 runs (126 to 145 atoms): 54 to 221 s each on 16 vCPUs (AMD EPYC, Intel Xeon).", "RPBE single point in our DFT code, with a search for lower electronic states, 2 runs (126 to 145 atoms): 48 to 163 s each on 16 vCPUs (AMD EPYC).", "HSE06-D3(BJ) single point in our DFT code, with a search for lower electronic states (145 atoms): 21 s on one H100.", "ωB97M-V single point in our DFT code, with a search for lower electronic states (145 atoms): 42 s on one H100.", "rev-vdW-DF2 single point of a molecule in our DFT code, with a search for lower electronic states (39 atoms): 103 s on 16 vCPUs (Intel Xeon).", "RPBE single point of a molecule in our DFT code, with a search for lower electronic states (39 atoms): 66 s on 16 vCPUs (Intel Xeon).", "HSE06-D3(BJ) single point of a molecule in our DFT code, with a search for lower electronic states (39 atoms): 16 s on one H100.", "ωB97M-V single point of a molecule in our DFT code, with a search for lower electronic states (39 atoms): 25 s on one H100.", "rev-vdW-DF2 single point of a molecule in our DFT code, with a search for lower electronic states (20 atoms): 55 s on 8 vCPUs (AMD EPYC 9755).", "RPBE single point of a molecule in our DFT code, with a search for lower electronic states (20 atoms): 33 s on 8 vCPUs (AMD EPYC 9755).", "HSE06-D3(BJ) single point of a molecule in our DFT code, with a search for lower electronic states (20 atoms): 56 s on 8 vCPUs (AMD EPYC).", "ωB97M-V single point of a molecule in our DFT code, with a search for lower electronic states (20 atoms): 141 s on 8 vCPUs (AMD EPYC 9755).", "HSE06-D3(BJ) single point in our DFT code, with a search for lower electronic states (126 atoms): 24 s on one H200.", "ωB97M-V single point in our DFT code, with a search for lower electronic states (126 atoms): 51 s on one H200.", "rev-vdW-DF2 single points on 4 structures in our DFT code, with a search for lower electronic states (165 atoms): 684 s on 16 vCPUs (Intel Xeon).", "RPBE single points on 4 structures in our DFT code, with a search for lower electronic states (165 atoms): 1,149 s on 16 vCPUs (Intel Xeon Platinum 8259CL).", "HSE06-D3(BJ) single points on 4 structures in our DFT code, with a search for lower electronic states (165 atoms): 100 s on one H100.", "ωB97M-V single points on 4 structures in our DFT code, with a search for lower electronic states (165 atoms): 181 s on one H100.", "r²SCAN+rVV10 single points on 4 structures in our DFT code, with a search for lower electronic states (165 atoms): 4,921 s on 16 vCPUs (Intel Xeon).", "r²SCAN+rVV10 force constants by finite differences in our DFT code, 6 runs (39 to 165 atoms): 416 to 3,059 s each on 16 vCPUs (AMD EPYC, AMD EPYC 9755, Intel Xeon, Intel Xeon 6975P-C).", "r²SCAN+rVV10 force constants by finite differences in our DFT code (20 atoms): 293 s on 8 vCPUs (AMD EPYC 9755)."]}